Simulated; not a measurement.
{"title": "H₂O(g) → OH* + H*, at neighbouring atoms of two dimers in one row (bare Ge and bare Ge) on Si(001)-2×1", "sort": "dissociative adsorption", "process": "epitaxy on Si from the vapour, or its doping, pretreatment or contamination", "equation": "H₂O(g) → OH* + H*", "surface": "Si(001)-2×1: rows of dimers, eight to a cell. It is clean. The site is neighbouring atoms of two dimers in one row (Ge and Ge), which are bare. In the equation, * marks a group on the surface.", "molecules": ["water"], "series": [{"series": "dissociative adsorption, as the reaction changes (crystal: Si; face: (001)-2×1; cover of the other sites: none; at neighbouring atoms of two dimers in one row (bare Ge and bare Ge))", "what_changes": "the reaction", "here": "H₂O(g) → OH* + H*"}, {"series": "dissociative adsorption, as the site's atoms change (reaction: H₂O(g) → OH* + H*; crystal: Si; face: (001)-2×1; cover of the other sites: none; site: neighbouring atoms of two dimers in one row)", "what_changes": "the site's atoms", "here": "at neighbouring atoms of two dimers in one row (bare Ge and bare Ge)"}, {"series": "dissociative adsorption, as the site changes (reaction: H₂O(g) → OH* + H*; crystal: Si; face: (001)-2×1; cover of the other sites: none; site's atoms: Ge and Ge)", "what_changes": "the site", "here": "at neighbouring atoms of two dimers in one row (bare Ge and bare Ge)"}], "method": {"slab": "The slab has 7 atomic layers, and was built at the bulk's r²SCAN+rVV10 lattice constants. Its lowest two layers are held, as is the underside's ending of H. The top's reconstruction and cover were chosen, and weren't tested against others. For this record DFT relaxed all but the 64 held atoms of the slab's 144 (Ge₂Si₁₁₀H₃₂), in a periodic cell of 15.37 by 15.37 Å at 90° (2.36 nm²) that is 25 Å high.", "dft": "Plane-wave PAW DFT in our DFT code, with a cutoff of 540 eV (around which the plane waves fade out), the single k-point (0.25, 0.25), Gaussian smearing of 0.02 eV and a dipole correction. Each gas is one molecule in a box, at the same cutoff. Structures were converged on r²SCAN+rVV10's own forces, to 0.03 eV/Å unless a doubt says otherwise, by our optimiser, in which a learned potential only chooses the next point. Each energy is then a single point with a search for lower electronic states, magnetic ones included. The values in HSE06-D3(BJ), rev-vdW-DF2 and RPBE are such single points on r²SCAN+rVV10's structures, and not those methods' own minima or saddles. RPBE has no dispersion term, so can put a state that dispersion binds, as it does a large adsorbed molecule, far too high.", "search": "Paths were searched with the potential PET-MAD (PET-MAD-S 1.6, learned from r²SCAN without spin), with D3(BJ) added. From 2 choices of reacting atoms it relaxed 106 poses with the bonds half made, tried to climb from 12 of them to saddles, and drove the bonds from 10 other starts, and found 18 paths, repeats included. 2 of the lowest paths were then tried in DFT. The record gives one that runs downhill from the gas if there is one, and otherwise the lowest, preferring those without side reactions. Each saddle has a negative curvature in DFT, and was followed down on both sides. A lower path, or another reaction altogether, may exist. Any barrier between the gas and the path's start wasn't searched for in DFT.", "zero_point_terms": "They are harmonic, from the vibrations of 10 atoms at and around the reacting bonds, with all the others held. Each is for r²SCAN+rVV10's own states, and needn't suit a method whose value is between others.", "warnings": "The optimiser's points go through the program's interface for dynamics, which can warn of a trajectory's energy whenever the search jumps to an unrelated structure. A real change of electronic state at a given structure shows against its single point, and is then listed as a doubt."}, "known_errors": ["This sort of step missed our check against measurements. Against 3 measured activation energies of hydrides' and HCl's sticking on Si(001) and Ge(001), with zero-point terms added and the lowest of our mechanisms for each, r²SCAN+rVV10 was off by 0.33 eV on average (98% of their mean size), and too low in each. On the same structures the error was 0.26 eV (77%) in HSE06-D3(BJ), 0.21 eV (62%) in rev-vdW-DF2, 0.19 eV (57%) in RPBE. An apparent activation energy of sticking is only a rough measure of the saddle's energy from the gas.", "In 94 random steps of this kind, a second search with two to four times the tries found a path more than 0.1 eV lower, or one with no barrier, in 6, where barriers averaged 1.0 eV. Six slower ones hadn't ended, and neither search can find a mechanism that wasn't among its routes.", "On our structures, mostly of non-metals, VASP's single points repeated 133 of r²SCAN+rVV10's barriers to 0.008 eV on average (1% of their mean size), and 159 reaction energies to 0.012 eV (1%). A finer k-mesh moved such values by under 0.01 eV on average (under 1%), and by 0.17 eV at most.", "Energies are electronic ones, extrapolated to no smearing, with no zero-point, thermal or entropy terms and no spin–orbit coupling. They hold for this slab and coverage, and the slab's size wasn't varied for this case."], "doubts": ["Some of these results are doubtful; see the notes after them."], "reacting_bonds": {"site_and_mechanism": "OH goes to a surface Ge atom and H to the other", "bonds_to_form": ["O145–Ge11", "H146–Ge15"], "bonds_to_break": ["O145–H146"]}, "outcome": "One saddle was found on the path.", "values": [{"quantity": "barrier", "definition": "The energy of the saddle less that of the adsorbed complex. The path itself starts 0.25 eV above the latter, and no barrier between those two was calculated.", "eV": {"r²SCAN+rVV10": 1.06, "HSE06-D3(BJ)": 1.22, "rev-vdW-DF2": 1.02, "RPBE": 1.08}, "agreement": "The slab's 3 methods with dispersion span 0.20 eV, or 19% of r²SCAN+rVV10's value.", "zero_point_term_to_add_eV": {"r²SCAN+rVV10": -0.17}}, {"quantity": "saddle's energy from the gas", "definition": "The energy of the saddle less that of the reactants apart. It's negative where the saddle lies below the gas's level.", "eV": {"r²SCAN+rVV10": 0.11, "HSE06-D3(BJ)": 0.34, "rev-vdW-DF2": 0.24, "RPBE": 0.64}, "agreement": "The slab's 3 methods with dispersion agree on the sign, and span 0.23 eV, or 209% of r²SCAN+rVV10's value. RPBE, without dispersion, has the same sign as r²SCAN+rVV10.", "zero_point_term_to_add_eV": {"r²SCAN+rVV10": -0.06}}, {"quantity": "reverse barrier", "definition": "The energy of the saddle less that of the path's end.", "eV": {"r²SCAN+rVV10": 1.3, "HSE06-D3(BJ)": 1.32, "rev-vdW-DF2": 0.92, "RPBE": 1.03}, "agreement": "The slab's 3 methods with dispersion span 0.40 eV, or 31% of r²SCAN+rVV10's value.", "zero_point_term_to_add_eV": {"r²SCAN+rVV10": -0.06}}, {"quantity": "adsorption energy", "definition": "The energy of the adsorbed complex less that of the reactants apart. It's negative where the gas binds, before it reacts. Only places near the reacting sites were searched.", "eV": {"r²SCAN+rVV10": -0.95, "HSE06-D3(BJ)": -0.88, "rev-vdW-DF2": -0.78, "RPBE": -0.43}, "agreement": "The slab's 3 methods with dispersion agree on the sign, and span 0.17 eV, or 18% of r²SCAN+rVV10's value. RPBE, without dispersion, has the same sign as r²SCAN+rVV10.", "zero_point_term_to_add_eV": {"r²SCAN+rVV10": 0.11}}, {"quantity": "reaction energy", "definition": "The energy of the path's end less that of the reactants apart. It's negative where the step releases energy. The product is the minimum in which this path ends, relaxed again from a start with unpaired spins, and may not be the lowest.", "eV": {"r²SCAN+rVV10": -1.18, "HSE06-D3(BJ)": -0.98, "rev-vdW-DF2": -0.67, "RPBE": -0.38}, "agreement": "The slab's 3 methods with dispersion agree on the sign, and span 0.51 eV, or 43% of r²SCAN+rVV10's value. RPBE, without dispersion, has the same sign as r²SCAN+rVV10.", "zero_point_term_to_add_eV": {"r²SCAN+rVV10": 0.0}}], "rate_constants": {"about": "log₁₀ of rates in s⁻¹ over one saddle at one site, by harmonic transition-state theory. Each takes its method's energies, and r²SCAN+rVV10's quantum vibrations of the atoms that the zero-point terms cover, with those under 50 cm⁻¹ raised to that. The spread is that of the methods with dispersion. It isn't the whole error, since tunnelling, other paths, anharmonic motion and the other atoms' entropy are left out. None is given where a barrier is too low for the theory, or from a molecule that the method binds by under 3kT. They haven't been checked against measurements, and aren't rates of growth or etching.", "tables": [{"of": "From the gas over the saddle. It's for a free site and an ideal gas at 1 Torr, and holds while adsorbed molecules mostly desorb again. None is given where they would mostly fill the site.", "rates": [{"celsius": 400, "log10_per_second": {"r²SCAN+rVV10": 1.6, "HSE06-D3(BJ)": -0.1, "rev-vdW-DF2": 0.6, "RPBE": -2.4}, "spread_in_decades": 1.7}, {"celsius": 600, "log10_per_second": {"r²SCAN+rVV10": 1.7, "HSE06-D3(BJ)": 0.4, "rev-vdW-DF2": 1.0, "RPBE": -1.3}, "spread_in_decades": 1.3}, {"celsius": 800, "log10_per_second": {"r²SCAN+rVV10": 1.9, "HSE06-D3(BJ)": 0.8, "rev-vdW-DF2": 1.3, "RPBE": -0.6}, "spread_in_decades": 1.1}, {"celsius": 1000, "log10_per_second": {"r²SCAN+rVV10": 2.0, "HSE06-D3(BJ)": 1.1, "rev-vdW-DF2": 1.5, "RPBE": -0.1}, "spread_in_decades": 0.9}]}, {"of": "From the adsorbed complex over the saddle. The molecule can desorb instead, so this doesn't rank gases by how readily they react.", "rates": [{"celsius": 400, "log10_per_second": {"r²SCAN+rVV10": 5.6, "HSE06-D3(BJ)": 4.4, "rev-vdW-DF2": 5.9, "RPBE": 5.5}, "spread_in_decades": 1.5}, {"celsius": 600, "log10_per_second": {"r²SCAN+rVV10": 7.2, "HSE06-D3(BJ)": 6.2, "rev-vdW-DF2": 7.4, "RPBE": 7.1}, "spread_in_decades": 1.2}, {"celsius": 800, "log10_per_second": {"r²SCAN+rVV10": 8.2, "HSE06-D3(BJ)": 7.4, "rev-vdW-DF2": 8.4, "RPBE": 8.1}, "spread_in_decades": 1.0}, {"celsius": 1000, "log10_per_second": {"r²SCAN+rVV10": 8.9, "HSE06-D3(BJ)": 8.2, "rev-vdW-DF2": 9.0, "RPBE": null}, "spread_in_decades": 0.8}]}, {"of": "Backwards from the path's end over the saddle.", "rates": [{"celsius": 400, "log10_per_second": {"r²SCAN+rVV10": 3.0, "HSE06-D3(BJ)": 2.8, "rev-vdW-DF2": 5.9, "RPBE": 5.0}, "spread_in_decades": 3.1}, {"celsius": 600, "log10_per_second": {"r²SCAN+rVV10": 5.2, "HSE06-D3(BJ)": 5.0, "rev-vdW-DF2": 7.4, "RPBE": 6.7}, "spread_in_decades": 2.4}, {"celsius": 800, "log10_per_second": {"r²SCAN+rVV10": 6.5, "HSE06-D3(BJ)": 6.4, "rev-vdW-DF2": 8.3, "RPBE": 7.8}, "spread_in_decades": 1.9}, {"celsius": 1000, "log10_per_second": {"r²SCAN+rVV10": 7.4, "HSE06-D3(BJ)": 7.3, "rev-vdW-DF2": 9.0, "RPBE": 8.5}, "spread_in_decades": 1.7}]}]}, "notes": ["HSE06-D3(BJ)'s values are less sure, since the program warned of the surface before the step, the saddle, the path's end and the adsorbed complex (dispersion reference change)."], "states": {"about": "All of these are r²SCAN+rVV10's, unless a key names another method. An atom's number is its place in the cell, and a bonded neighbour is any atom within about 1.3 times the sum of the covalent radii, which at a saddle can be a mere contact. Energies count from the surface before the step, with any arriving gas far away. An imaginary wavenumber is from DFT's curvature along a direction that the optimiser's model gave, so its size is a lower limit. Stiff vibrations are the harmonic ones above 1300 cm⁻¹, of the atoms around the reacting bonds alone. Bader's charges are left out where their basins were doubtful, and on a slab with covalent bonds between like atoms, where their signs can mislead. Löwdin's are on another scale, and are too positive by the electrons that their orbitals miss, as their mean shows. Atoms' moments are Hirshfeld's. A slab's gap and edges are those of the whole thin slab at its k-points, surface states and underside included, so they aren't the material's own. Those points omit Γ, so they can overstate even the slab's gap, and serve only to compare states. Where a molecule has no bound empty level, its LUMO is a state of its box. The dipole is the whole cell's, and is positive where its positive end is on top.", "in_order": [{"state": "the surface before the step", "is": "a minimum", "bonded_neighbours_Å": {"Ge11": "Si27 2.38, Si23 2.38, Si12 2.41", "Ge15": "Si16 2.45, Si27 2.46, Si31 2.46"}, "loewdin_charges_e": {"Ge11": 0.17, "Ge15": -0.16, "mean of all atoms": 0.04}, "gap_eV": {"r²SCAN+rVV10": 0.61, "HSE06-D3(BJ)": 0.99}, "band_edges_from_the_vacuum_eV": {"r²SCAN+rVV10": {"highest_filled": -5.33, "lowest_empty": -4.73}, "HSE06-D3(BJ)": {"highest_filled": -5.49, "lowest_empty": -4.51}}, "dipole_e_Å": -0.3}, {"state": "the arriving gas", "is": "a molecule of H₂O", "lengths_Å": {"O145–H146": 0.96}, "stiff_vibrations_per_cm": [1642, 3812, 3915], "bonded_neighbours_Å": {"O145": "H146 0.96, H147 0.96", "H146": "O145 0.96"}, "loewdin_charges_e": {"O145": -0.73, "H146": 0.43, "mean of all atoms": 0.04}, "homo_lumo_gap_eV": {"r²SCAN+rVV10": 7.22, "HSE06-D3(BJ)": 7.97}}, {"state": "the adsorbed complex", "is": "a minimum off the path, the lowest that was found with the gas whole, which may lie at another site", "energy_eV": -0.95, "lengths_Å": {"O145–H146": 0.98, "O145–Si16": 1.96, "H146–Si16": 2.43}, "stiff_vibrations_per_cm": [1610, 3404, 3706], "bonded_neighbours_Å": {"Si16": "O145 1.96, Si28 2.35, Si32 2.35, Ge15 2.47", "O145": "H147 0.97, H146 0.98, Si16 1.96", "H146": "O145 0.98"}, "loewdin_charges_e": {"Si16": 0.39, "O145": -0.56, "H146": 0.43, "mean of all atoms": 0.04}, "gap_eV": {"r²SCAN+rVV10": 0.64, "HSE06-D3(BJ)": 1.02}, "dipole_e_Å": 0.14, "other_bonds_since_the_reactants": "Si16–O145 formed"}, {"state": "the path's start", "is": "a minimum", "energy_eV": -0.7, "lengths_Å": {"O145–Ge11": 2.19, "H146–Ge15": 3.16, "O145–H146": 0.97}}, {"state": "the saddle", "is": "a saddle", "energy_eV": 0.11, "lengths_Å": {"O145–Ge11": 1.94, "H146–Ge15": 1.75, "O145–H146": 1.45}, "angles_deg": {"H146–O145–Ge11": 104, "O145–H146–Ge15": 149}, "imaginary_wavenumber_per_cm": 1116, "stiff_vibrations_per_cm": [3751], "bonded_neighbours_Å": {"Ge11": "O145 1.94, Si27 2.39, Si23 2.45, Si12 2.48", "Ge15": "H146 1.75, Si27 2.42, Si16 2.42, Si31 2.43", "O145": "H147 0.97, Ge11 1.94", "H146": "Ge15 1.75"}, "loewdin_charges_e": {"Ge11": 0.35, "Ge15": -0.14, "O145": -0.64, "H146": 0.17, "mean of all atoms": 0.04}, "gap_eV": {"r²SCAN+rVV10": 0.57, "HSE06-D3(BJ)": 0.93}, "dipole_e_Å": -0.23}, {"state": "the path's end", "is": "a minimum", "energy_eV": -1.18, "lengths_Å": {"O145–Ge11": 1.8, "H146–Ge15": 1.53, "O145–H146": 3.89}, "stiff_vibrations_per_cm": [2087, 3807], "bonded_neighbours_Å": {"Ge11": "O145 1.80, Si27 2.40, Si23 2.40, Si12 2.45", "Ge15": "H146 1.53, Si27 2.39, Si31 2.39, Si16 2.44", "O145": "H147 0.96, Ge11 1.80", "H146": "Ge15 1.53"}, "loewdin_charges_e": {"Ge11": 0.47, "Ge15": 0.06, "O145": -0.72, "H146": 0.0, "mean of all atoms": 0.04}, "moments_muB": {"cell": 0.0, "Si16": -0.57, "Si12": 0.56}, "gap_eV": {"r²SCAN+rVV10": 0.57, "HSE06-D3(BJ)": 0.93}, "dipole_e_Å": -0.33}]}, "structures": {"about": "Positions in Å of the reacting groups and the atoms that hold them, with the vacuum along +z. The slab is periodic in its plane, so two bonded atoms may be printed a cell apart. The minima and saddles are r²SCAN+rVV10's.", "the path's start": "Ge11 8.56 7.69 14.73; Si12 10.95 7.70 15.34; Ge15 8.27 11.51 15.37; Si16 10.56 11.52 14.55; Si23 7.79 5.63 13.79; Si27 7.80 9.73 13.74; Si31 7.78 13.34 13.82; O145 7.52 7.88 16.65; H146 7.57 8.82 16.89; H147 6.58 7.68 16.54", "the saddle": "Ge11 8.54 7.83 14.91; Si12 10.98 7.74 15.33; Ge15 8.32 11.38 15.15; Si16 10.65 11.49 14.53; Si23 7.78 5.73 13.91; Si27 7.84 9.66 13.53; Si31 7.73 13.35 13.86; O145 7.88 8.66 16.54; H146 7.95 10.08 16.26; H147 6.94 8.48 16.68", "the path's end": "Ge11 8.37 7.65 15.00; Si12 10.82 7.69 14.97; Ge15 8.42 11.54 15.04; Si16 10.86 11.56 14.93; Si23 7.79 5.66 13.80; Si27 7.77 9.62 13.77; Si31 7.78 13.45 13.75; O145 7.87 7.70 16.73; H146 7.86 11.58 16.46; H147 6.95 7.45 16.84"}, "notes_on_the_results": {"doubts": ["A further relaxation, which began with an unpaired electron on each lone dangling bond, lowered the path's end by 0.14 eV in r²SCAN+rVV10, and the values use that form. The way to it wasn't calculated, and any other state with two such bonds may be too high by about as much.", "In the adsorbed complex the molecule is bonded to Si16, outside the named site. So a value that counts from or to that complex isn't this site's own."]}, "run_times": ["relaxations with the learned potential PET-MAD and D3(BJ) (144 atoms): 35 s on 8 vCPUs (Intel Xeon).", "r²SCAN+rVV10 relaxation in our DFT code, with the learned potential PET-MAD choosing the steps, 7 runs (144 to 149 atoms): 79 to 214 s each on 16 vCPUs (AMD EPYC).", "r²SCAN+rVV10 single point in our DFT code, with a search for lower electronic states, 9 runs (144 to 147 atoms): 112 to 263 s each on 16 vCPUs (AMD EPYC).", "search for the step's paths with the learned potential PET-MAD and D3(BJ) (147 atoms): 4,094 s on 16 vCPUs (AMD EPYC).", "r²SCAN+rVV10 relaxation of a molecule in our DFT code, with the learned potential PET-MAD choosing the steps (3 atoms): 17 s on 8 vCPUs (AMD EPYC).", "r²SCAN+rVV10 single point of a molecule in our DFT code, with a search for lower electronic states (3 atoms): 13 s on 8 vCPUs (AMD EPYC).", "r²SCAN+rVV10 search for saddles and their ends in our DFT code, with the learned potential PET-MAD choosing the steps (147 atoms): 1,043 s on 16 vCPUs (AMD EPYC).", "rev-vdW-DF2 single point of a molecule in our DFT code, with a search for lower electronic states (3 atoms): 9 s on 8 vCPUs (AMD EPYC).", "RPBE single point of a molecule in our DFT code, with a search for lower electronic states (3 atoms): 5 s on 8 vCPUs (AMD EPYC).", "HSE06-D3(BJ) single point of a molecule in our DFT code, with a search for lower electronic states (3 atoms): 10 s on 8 vCPUs (AMD EPYC).", "rev-vdW-DF2 single point in our DFT code, with a search for lower electronic states (144 atoms): 98 s on 16 vCPUs (AMD EPYC).", "RPBE single point in our DFT code, with a search for lower electronic states (144 atoms): 70 s on 16 vCPUs (AMD EPYC).", "HSE06-D3(BJ) single point in our DFT code, with a search for lower electronic states (144 atoms): 24 s on one H200.", "rev-vdW-DF2 single points on 3 structures in our DFT code, with a search for lower electronic states (147 atoms): 442 s on 16 vCPUs (AMD EPYC).", "RPBE single points on 3 structures in our DFT code, with a search for lower electronic states (147 atoms): 388 s on 16 vCPUs (Intel Xeon).", "HSE06-D3(BJ) single points on 3 structures in our DFT code, with a search for lower electronic states (147 atoms): 3,814 s on 16 vCPUs (Intel Xeon).", "r²SCAN+rVV10 force constants by finite differences in our DFT code, 4 runs (144 to 147 atoms): 783 to 3,566 s each on 16 vCPUs (AMD EPYC).", "r²SCAN+rVV10 force constants by finite differences in our DFT code (3 atoms): 33 s on 8 vCPUs (AMD EPYC)."]}